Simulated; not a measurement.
{"formula": "NaV2O6H", "space_group": "C2/c", "property": "refractive index and optical absorption", "method": {"name": "r²SCAN by independent particles, moved to HSE06's gap, without excitons, local fields, phonons or spin–orbit coupling", "program": "dft", "known_error": "In our tests on 54 crystals with direct gaps over 1.2 eV, it missed the refractive index measured below the gap by 3% on average, while Abbe numbers were about a quarter too high, and absorption near the edge was often only half the measured."}, "notes": ["The onsets share the error of HSE06's gap. In our tests on 35 oxides of early transition metals to which it gave over 4 eV, HSE06's gap was always wider than the measured one, mostly an edge of absorption, by 1.0 eV on average.", "Coordinates of k are in the reciprocal axes of the conventional cell.", "The remaining notes are on the crystal's structure and ground state.", "In a chromate or an alkali metal's vanadate, the gap in r²SCAN can be too wide, as four were by 15 to 23% in our tests."], "structure": {"cell": {"a": 10.515, "b": 9.62, "c": 5.765, "beta": 105.9}, "sites": [["Na", "4e", 0, 0.1326, 0.25], ["V", "8f", 0.235, 0.4097, 0.23], ["O", "8f", 0.0962, 0.097, 0.6801], ["O", "8f", 0.1717, 0.256, 0.1937], ["O", "8f", 0.1805, 0.495, 0.4577], ["H", "4e", 0, 0.8857, 0.25]], "relaxed_in": "r²SCAN", "starting_structure": "a calculated one from the Alexandria database"}, "values": {"refractive_index_at_long_wavelengths": 1.91, "electronic_permittivity": 3.64, "refractive_index_at_589_nm": 1.97, "refractive_index_at_589_nm_by_polarisation": {"perpendicular to the ab plane": 1.9, "along a": 2.0, "along b": 2.0}, "birefringence_at_long_wavelengths": 0.101, "birefringence_at_589_nm": 0.101, "abbe_number": 20, "onset_of_direct_absorption_at_1_per_μm_eV": 4.69, "onset_above_band_gap_eV": 0.1, "onset_of_direct_absorption_at_10_per_μm_eV": 4.76, "direct_absorption_at_589_nm_per_μm": 0, "efficiency_of_an_ideal_solar_cell_0.5_μm_thick_by_direct_absorption_percent": 0.0}, "ground_state": {"method": "r²SCAN", "program": "dft", "energy_above_hull_meV_per_atom": 56, "magnetic_order": "none"}, "notes_on_the_results": {"notes": ["Every transition is moved up by 1.19 eV, which makes the least direct gap 4.65 eV, as in HSE06. The band gap in HSE06 is 4.60 eV, and without phonons nothing is absorbed between the two.", "The transition across r²SCAN's least direct gap, at a point near k = (0.58, 0.01, −0.47), is forbidden or nearly so: its Kane energy 2|p|²/m is under 0.01 eV. The first transition at that point whose mean Kane energy is 1 eV or more lies 2.84 eV higher.", "Some polarisation reaches 1 per μm at 4.68 eV, and at 4.76 eV all of them do, a spread of 0.09 eV. The first polarisation lies at 16° from c and the last along b, 90° apart.", "Up to 12 eV, the mean ε₂, smoothed by 0.1 eV, has peaks of 5.2 at 5.0 eV, 5.9 at 5.7 eV, 5.0 at 8.6 eV and 2.5 at 10.5 eV."]}, "run_times": {"this_property": ["HSE06 single point with band energies (20 atoms, 24 k-points, bands at 8 k-points): 18 s on 16 vCPUs (Intel Xeon).", "r²SCAN single point with independent-particle optics (20 atoms, 60 k-points, 30-point k-mesh for the optics, 153 bands, k·p interpolation between the k-points): 91 s on 4 vCPUs (Intel Xeon).", "r²SCAN single point with independent-particle optics (20 atoms, 60 k-points, 1 k-point for the optics, 52 empty bands): 40 s on 4 vCPUs (Intel Xeon).", "Together these used 14 vCPU-minutes."]}}